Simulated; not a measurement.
{"formula": "CuCdGaS3", "space_group": "Cm", "property": "surface energy and band edges", "of": {"face": "(0 0 1)", "terminations": ["half a plane of Cu, with S at 1.14 Å beneath it as cut", "half a plane of Cu, with S at 0.65 Å beneath it as cut"]}, "method": {"name": "r²SCAN on a slab", "program": "dft"}, "notes": ["The cut leaves half of one plane on each side, and a face that ends in a whole plane can have very different values.", "The cut breaks 8.1 Cu–S (2.28 to 2.33 Å) and 4.0 Cd–S (2.58 Å) bonds per nm², for the two new faces together.", "The slab's two sides differ, so its energy and stress are their means, and any pair of numbers is in the order of the terminations.", "The slab is bare and stoichiometric. A learned potential (PET-OMat) chose its cut.", "The remaining notes are on the crystal's structure and ground state.", "r²SCAN puts Cu's and Ag's filled d levels too high, so such a compound's gap is typically 0.6 to 1.1 eV too narrow, and can close."], "caution": "Some of these results are doubtful; see the notes after them.", "values": {"mean_surface_energy_J_per_m2": null, "ionisation_energy_eV": null, "electron_affinity_eV": null}, "structure": {"cell": {"a": 12.859, "b": 3.847, "c": 5.548, "beta": 115.39}, "sites": [["Cu", "2a", 0, 0, 0], ["Cd", "2a", 0.3315, 0, 0.3166], ["Ga", "2a", 0.6579, 0, 0.6318], ["S", "2a", 0.1497, 0, 0.87], ["S", "2a", 0.5075, 0, 0.2279], ["S", "2a", 0.8307, 0, 0.6121]], "relaxed_in": "r²SCAN", "starting_structure": "a calculated one, made by putting other elements into a structure from the Materials Project or the Crystallography Open Database and relaxing it with the learned potential PET-OMat", "slab": {"atoms": 48, "thickness_A": 20.0, "surface_cell": {"a": 6.71, "b": 7.69, "gamma": 106.7}}}, "ground_state": {"method": "r²SCAN", "program": "dft", "energy_above_hull_meV_per_atom": 28, "magnetic_order": "none"}, "notes_on_the_results": {"notes": ["As cut, the slab seems to have an electric field inside, from a polar cut or from charge that passes between its sides, and it wasn't relaxed. Another termination of this face needn't have one. Such a field tilts a slab's levels, and makes its energy depend on its thickness. So its figures are unreliable, and none is given as a value."], "on_the_method": {"known_error": "None applies, since it gives no value."}}, "run_times": {"this_property": ["The learned potential PET-OMat, first guess at the structure, which DFT may not use (6 atoms): 14 s on 4 vCPUs (AMD EPYC).", "The learned potential PET-OMat, screening and relaxations of candidate slabs, 5 runs (at most 128 atoms): from 41 s (1 face) to 3.0 min (14 faces) on 16 vCPUs, summing to 6.1 min.", "r²SCAN relaxation in a fixed cell, 2 runs (8 k-points, cell with vacuum, 5 steps): 29 s (36 atoms) and 84 s (54 atoms) on 16 vCPUs (AMD EPYC).", "r²SCAN single point, 19 runs: from 12 s (12 atoms, 140 k-points) to 5.2 min (72 atoms, 54 k-points, cell with vacuum) on 16 vCPUs (AMD EPYC), summing to 25 min.", "r²SCAN single point, 7 runs: from 18 s (6 atoms, 324 k-points) to 46 s (12 atoms, 150 k-points) on 4 vCPUs, summing to 3.4 min.", "r²SCAN single point with band energies (54 atoms, 18 k-points, bands at 22 k-points, cell with vacuum): 2.7 min on 16 vCPUs (AMD EPYC).", "r²SCAN single point with band energies, 2 runs (6 atoms, bands at 1 k-point): 9 s (135 k-points) and 10 s (144 k-points) on 4 vCPUs (AMD EPYC).", "HSE06 single point with band energies (6 atoms, 135 k-points, bands at 1 k-point): 22 s on 16 vCPUs (AMD EPYC).", "HSE06 single point (36 atoms, 6 k-points, cell with vacuum): 13 min on 16 vCPUs (AMD EPYC).", "Together these used 13 vCPU-hours.", "These runs were for 7 cuts of its faces together."]}}